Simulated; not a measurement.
{"formula": "YMg5Ag2", "space_group": "Immm", "property": "electric field gradients and quadrupole couplings", "method": {"name": "r²SCAN", "program": "dft", "known_error": "In our tests on 74 crystals, 83 quadrupole couplings of various elements lay typically 10% from the measured ones, and within 25% four times in five, though small ones can be far off."}, "notes": ["The gradients are for atoms at rest. Vzz is the tensor's principal value of largest size. A coupling is the size of eQVzz/h, for the isotope's tabulated quadrupole moment Q (Stone, IAEA, INDC(NDS)-0833, 2021). A site's number counts its element's sites in the structure's order."], "caution": "Some of these results are doubtful; see the notes after them.", "values": {"sites": {"Y": {"Vzz_1e21_V_per_m2": 6.48, "asymmetry": 0.5}, "Mg1": {"Vzz_1e21_V_per_m2": -1.15, "asymmetry": 0.17, "Vzz_axis": "along c (towards a neighbouring Ag)", "isotope": "25Mg", "quadrupole_coupling_size_MHz": 5.54, "highest_NQR_line_MHz": 1.65}, "Mg2": {"Vzz_1e21_V_per_m2": -0.74, "asymmetry": 0.4, "Vzz_axis": "along b", "isotope": "25Mg", "quadrupole_coupling_size_MHz": 3.57, "highest_NQR_line_MHz": 1.04}, "Ag": {"Vzz_1e21_V_per_m2": 5.65, "asymmetry": 0.7}}}, "structure": {"cell": {"a": 3.625, "b": 8.765, "c": 11.082}, "sites": [["Y", "2a", 0, 0, 0], ["Mg", "2d", 0.5, 0, 0.5], ["Mg", "8l", 0, 0.2046, 0.356], ["Ag", "4j", 0.5, 0, 0.2349]], "relaxed_in": "r²SCAN", "starting_structure": "a calculated one from the Alexandria database"}, "ground_state": {"method": "r²SCAN", "program": "dft", "energy_above_hull_meV_per_atom": 25, "magnetic_order": "none"}, "notes_on_the_results": {"notes": ["At Y and Ag, a coarser mesh of k-points may change the gradient by up to a quarter, or by 0.04 × 10²¹ V/m² where it is small."]}, "run_times": {"this_property": ["r²SCAN single point with electric field gradients, 2 runs (8 atoms): 10 s (1,080 k-points) and 16 s (2,304 k-points) on 16 vCPUs (AMD EPYC)."]}}